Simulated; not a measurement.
{"formula": "Cd8Te7Se", "space_group": "F-43m", "property": "surface energy and band edges", "of": {"face": "(2 1 0)", "terminations": ["Cd, with 4 Te at 0.64 Å beneath it as cut", "3 Cd, with Te3Se at 0.71 Å beneath it as cut"]}, "method": {"name": "r²SCAN+rVV10 on a slab", "program": "dft"}, "notes": ["The cut parts a slightly buckled plane of atoms, and a face that ends in the whole plane can have very different values.", "The cut breaks 8.0 Cd–Te (2.81 to 2.83 Å) and 0.5 Cd–Se (2.69 Å) bonds per nm², for the two new faces together.", "The slab's two sides differ, so its energy and stress are their means, and any pair of numbers is in the order of the terminations.", "The slab is bare and stoichiometric. A learned potential (PET-OMat) chose its cut.", "The values leave out spin–orbit coupling.", "The remaining notes are on the crystal's structure and ground state.", "Without spin–orbit coupling, a narrow gap in r²SCAN+rVV10 of a compound of Sb, Te, Hg or Tl can be too wide as well as too narrow.", "With spin–orbit coupling a gap in r²SCAN+rVV10 is usually too narrow, so it needn't be nearer the real one than the gap without."], "caution": "Some of these results are doubtful; see the notes after them.", "structure": {"cell": {"a": 12.931}, "sites": [["Cd", "16e", 0.1254, 0.1254, 0.1254], ["Cd", "16e", 0.6201, 0.6201, 0.6201], ["Te", "4a", 0, 0, 0], ["Te", "24g", 0.5011, 0.25, 0.25], ["Se", "4b", 0.5, 0.5, 0.5]], "relaxed_in": "r²SCAN+rVV10", "starting_structure": "an ordered model of a disordered alloy, made by putting other elements into a structure from the Materials Project or the Crystallography Open Database and relaxing it with the learned potential PET-OMat", "slab": {"atoms": 96, "thickness_A": 17.3, "surface_cell": {"a": 12.93, "b": 15.84, "gamma": 114.1}}}, "values": {"mean_surface_energy_J_per_m2": null, "ionisation_energy_eV": null, "electron_affinity_eV": null}, "ground_state": {"method": "r²SCAN+rVV10", "program": "dft", "energy_above_hull_meV_per_atom": 7, "magnetic_order": "none"}, "notes_on_the_results": {"notes": ["As cut, the slab has an electric field inside, from a polar cut or from charge that passes between its sides, and it wasn't relaxed. Another termination of this face needn't have one. Such a field tilts a slab's levels, and makes its energy depend on its thickness. So its figures are unreliable, and none is given as a value.", "The remaining notes are on the crystal's structure and ground state.", "The ground state's band edges weren't searched for again with spin–orbit coupling, so its gap with that may be too wide."], "on_the_method": {"known_error": "None applies, since it gives no value."}}, "run_times": {"this_property": ["The learned potential PET-OMat, first guess at the structure, which DFT may not use (16 atoms): 8 s on 4 vCPUs (Intel Xeon).", "The learned potential PET-OMat, screening and relaxations of candidate slabs, 4 runs (at most 128 atoms): from 54 s (1 face) to 2.8 min (7 faces) on 16 vCPUs, summing to 7.4 min.", "r²SCAN+rVV10 single point, 26 runs: from 23 s (32 atoms, 4 k-points, cell with vacuum) to 11 min (96 atoms, 20 k-points, cell with vacuum) on 16 vCPUs (AMD EPYC), summing to 98 min.", "r²SCAN+rVV10 single point, 5 runs: from 71 s (16 atoms, 72 k-points) to 5.3 min (48 atoms, 12 k-points, cell with vacuum) on 4 vCPUs, summing to 12 min.", "r²SCAN+rVV10 single point, 2 runs (cell with vacuum): 6 s (64 atoms, 6 k-points) and 6 s (48 atoms, 12 k-points) on one H100 GPU.", "r²SCAN+rVV10 relaxation in a fixed cell, 2 runs (cell with vacuum): 6 s (48 atoms, 6 k-points, 4 steps) and 8 s (64 atoms, 4 k-points, 6 steps) on one H100 GPU.", "r²SCAN+rVV10 relaxation in a fixed cell, 8 runs (cell with vacuum): from 57 s (32 atoms, 9 k-points, 6 steps) to 5.4 min (96 atoms, 4 k-points, 8 steps) on 16 vCPUs, summing to 27 min.", "r²SCAN+rVV10 single point with band energies, 5 runs (cell with vacuum): from 2.3 min (48 atoms, 16 k-points, bands at 12 k-points) to 11 min (80 atoms, 12 k-points, bands at 12 k-points) on 16 vCPUs (AMD EPYC), summing to 37 min.", "r²SCAN+rVV10 single point with band energies, 2 runs (16 atoms, bands at 1 k-point): 12 s (3×3×3 k-mesh) and 19 s (4×4×4 k-mesh) on 4 vCPUs (AMD EPYC).", "HSE06 single point (16 atoms, 3×3×3 k-mesh): 41 s on 16 vCPUs (AMD EPYC).", "HSE06 single point, 3 runs (4 k-points, cell with vacuum): from 23 min (48 atoms) to 4.7 h (64 atoms) on 32 vCPUs, summing to 6.0 h.", "HSE06 single point (32 atoms, 4 k-points, cell with vacuum): 37 min on 16 vCPUs (AMD EPYC).", "HSE06 single point, out of memory (64 atoms, 4 k-points, cell with vacuum): 21 s on 16 vCPUs (AMD EPYC).", "Together these used 250 vCPU-hours and 27 s of an H100.", "These runs were for 8 cuts of its faces together."]}}